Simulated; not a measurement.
{"formula": "Ca8Si11", "space_group": "Imm2", "property": "optical response and colour of a metal", "method": {"name": "r²SCAN", "program": "dft", "known_error": "In our tests on 21 metals, its reflectance near 633 nm missed the measured one by 4 percentage points in the median, but by 19 to 28 in copper, TiN and AuAl₂, and in an earlier test by 38 in VN."}, "notes": ["The spectrum is that of independent particles, without local fields or spin–orbit coupling. The free electrons' damping isn't calculated, but taken as 0.1 eV. The transitions between bands are smeared by 0.1 eV, and their lifetimes, which would smooth peaks and dips, are left out.", "A reflectance is a flat surface's at normal incidence, and the colour is that of its mirror reflection in daylight. They and ε are means over polarisations. The film is free-standing and has that mean ε, and the sunlight is AM1.5G. The sphere is far smaller than the wavelength, and a value for a range is a mean over photon energy. The dip is the lowest clear local minimum from 390 to 750 nm, and its place is only rough.", "The lowest plasmon is taken as the first energy at which ε₁ rises through zero with an ε₂ under 2, or under 5 if that zero is sharp. The strongest peak of energy loss can lie far higher. Over 8 eV ε₁ often grazes zero, so the plasmon can be many eV wide, and another zero could have counted. Its energy hasn't been tested against measurement."], "values": {"unscreened_plasma_energy_of_free_electrons_eV": 2.12, "least_unscreened_plasma_energy_over_polarisations_eV": 1.24, "polarisation_of_plasmon_and_onset": "along a", "lowest_plasmon_eV": 14.36, "interband_onset_eV": null, "reflectance_percent": {"450 nm": 42, "550 nm": 37, "633 nm": 35, "650 nm": 35}, "permittivity_at_633_nm": {"ε1": 6.7, "ε2": 11}, "dip_in_reflectance": {"wavelength_nm": 660, "reflectance_percent": 35}, "interband_ε2": {"0.5 eV": 31, "0.75 eV": 23, "1 eV": 15, "1.25 eV": 14, "1.5 eV": 11, "2 eV": 11, "3 eV": 13, "5 eV": 8.1}, "colour_CIELAB": {"L*": 67, "a*": 2, "b*": -5, "C*": 5}, "sunlight_absorbed_by_an_opaque_piece_percent": 56, "daylight_through_a_10_nm_film_percent": 36, "width_of_hyperbolic_range_eV": 0.0, "absorption_of_a_small_sphere_in_water_um2_per_um3": {"400 to 700 nm": 12, "700 to 1350 nm": 9.5}, "mean_interband_ε2_from_800_to_2500_nm": 18}, "structure": {"cell": {"a": 4.434, "b": 7.831, "c": 24.488}, "sites": [["Ca", "2a", 0, 0, 0], ["Ca", "2a", 0, 0, 0.2706], ["Ca", "2b", 0, 0.5, 0.0021], ["Ca", "2b", 0, 0.5, 0.2737], ["Ca", "4d", 0, 0.249, 0.1426], ["Ca", "4d", 0, 0.2495, 0.8693], ["Si", "2a", 0, 0, 0.3984], ["Si", "2a", 0, 0, 0.5904], ["Si", "2a", 0, 0, 0.687], ["Si", "2b", 0, 0.5, 0.4024], ["Si", "2b", 0, 0.5, 0.6819], ["Si", "4d", 0, 0.2455, 0.4569], ["Si", "4d", 0, 0.2524, 0.7423], ["Si", "4d", 0, 0.277, 0.5533]], "relaxed_in": "r²SCAN", "starting_structure": "a guess, made by putting other elements into another crystal's structure, and relaxing or resizing it with learned potentials"}, "ground_state": {"method": "r²SCAN", "program": "dft", "energy_above_hull_meV_per_atom": 33, "magnetic_order": "none"}, "notes_on_the_results": {"notes": ["The free electrons' plasma energy is 2.12 eV (2.6 along a, 2.3 along b and 1.2 along c). The plasmon is given for light polarised along a, where the crystal conducts best. That polarisation's ε₁ first rises through zero at 1.51 eV, but with an ε₂ of 5.9 that is too damped to count as a plasmon. The lowest zero that is sharp, or has little loss, is the plasmon at 14.36 eV.", "Up to 8 eV, the mean ε₂ of the transitions between bands has a local peak of 14 at 3.4 eV. For light polarised along a, the ε₂ of the transitions between bands is already over 1 at 0.3 eV, the lowest energy that is looked at, so no onset is given. A clear window, in which it stays under 1 just above the plasmon, is looked for only where the plasmon lies under 5 eV.", "At 633 nm, by axis, ε is 3.7 + 3.8i along a, 9.6 + 15i along b and 6.8 + 14i along c. Depending on the polarisation, it reflects 20% along a, 44% along b and 43% along c, a contrast of 24 points.", "Between 0.5 and 5 eV, a small sphere of it in water absorbs with its most prominent peak at 1.48 eV, where its cross-section for each volume is 12 μm² per μm³ and ε is −0.36 + 6.2i for the polarisation that absorbs most. By 5 eV that cross-section has risen further, to 64. The sphere's plasmon needs ε₁ near −3.5 and a small ε₂.", "From 3.48 eV to 5.08 eV, ε₁ is negative for one polarisation and positive for another, and that is the widest of several such stretches. But to count as hyperbolic it has to be larger in size than ε₂ in both, and no such range is 0.05 eV wide. Within that stretch it comes nearest at 4.20 eV, where ε is 5.1 + 9.0i along a, −5.7 + 10i along b and −2.3 + 14i along c."]}, "run_times": {"this_property": ["r²SCAN single point with independent-particle optics (19 atoms, 200 k-points, 100-point k-mesh for the optics, 223 bands, k·p interpolation between the k-points): 75 s on 16 vCPUs (AMD EPYC)."]}}